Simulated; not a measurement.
{"formula": "C4H4N4O2Zn", "space_group": "P2_1/c", "property": "electric field gradients and quadrupole couplings", "method": {"name": "r²SCAN+rVV10", "program": "dft", "known_error": "In our tests on 74 crystals, 83 quadrupole couplings of various elements lay typically 10% from the measured ones, and within 25% four times in five, though small ones can be far off."}, "notes": ["The gradients are for atoms at rest. Vzz is the tensor's principal value of largest size. A coupling is the size of eQVzz/h, for the isotope's tabulated quadrupole moment Q (Stone, IAEA, INDC(NDS)-0833, 2021). A site's number counts its element's sites in the structure's order.", "Our tests had no ²H, and no ¹⁴N in a molecule. Where water or a CH₃, NH₃ or NH₄ group turns, a measured coupling is an average, and can be far smaller.", "The remaining notes are on the crystal's structure and ground state.", "The gap in r²SCAN+rVV10 is typically 20 to 30% too narrow, by our tests."], "caution": "Some of these results are doubtful; see the notes after them.", "structure": {"cell": {"a": 6.6, "b": 10.367, "c": 8.742, "beta": 100.56}, "sites": [["Zn", "4e", 0.2321, 0.2462, 0.2786], ["C", "4e", 0.0238, 0.5153, 0.7754], ["C", "4e", 0.1745, 0.5742, 0.9024], ["C", "4e", 0.3583, 0.6276, 0.8385], ["C", "4e", 0.4756, 0.1804, 0.5371], ["O", "4e", 0.3114, 0.2259, 0.5716], ["O", "4e", 0.4945, 0.1747, 0.3959], ["N", "4e", 0.0287, 0.1048, 0.2223], ["N", "4e", 0.132, 0.0779, 0.812], ["N", "4e", 0.1283, 0.6145, 0.4015], ["N", "4e", 0.224, 0.506, 0.4217], ["H", "4e", 0.1022, 0.6527, 0.956], ["H", "4e", 0.2252, 0.5027, 0.9926], ["H", "4e", 0.3103, 0.7039, 0.7534], ["H", "4e", 0.428, 0.5527, 0.7762]], "relaxed_in": "r²SCAN+rVV10", "starting_structure": "a measured one from the Crystallography Open Database"}, "values": {"sites": {"Zn": {"Vzz_1e21_V_per_m2": -4.38, "asymmetry": 0.97, "isotope": "67Zn", "quadrupole_coupling_size_MHz": 12.9, "highest_NQR_line_MHz": 3.44}, "C1": {"Vzz_1e21_V_per_m2": -2.02, "asymmetry": 0.96}, "C2": {"Vzz_1e21_V_per_m2": -1.26, "asymmetry": 0.94}, "C3": {"Vzz_1e21_V_per_m2": 1.16, "asymmetry": 0.76}, "C4": {"Vzz_1e21_V_per_m2": 4.18, "asymmetry": 0.5}, "O1": {"Vzz_1e21_V_per_m2": 10.5, "asymmetry": 0.88, "isotope": "17O", "quadrupole_coupling_size_MHz": 6.49, "highest_NQR_line_MHz": 1.75}, "O2": {"Vzz_1e21_V_per_m2": -9.73, "asymmetry": 0.91, "isotope": "17O", "quadrupole_coupling_size_MHz": 6.02, "highest_NQR_line_MHz": 1.62}, "N1": {"Vzz_1e21_V_per_m2": 5.58, "asymmetry": 0.59, "Vzz_axis": "at 51° to its shortest bond (to C)", "isotope": "14N", "quadrupole_coupling_size_MHz": 2.76, "highest_NQR_line_MHz": 2.47}, "N2": {"Vzz_1e21_V_per_m2": 5.52, "asymmetry": 0.65, "Vzz_axis": "at 50° to its shortest bond (to C)", "isotope": "14N", "quadrupole_coupling_size_MHz": 2.73, "highest_NQR_line_MHz": 2.49}, "N3": {"Vzz_1e21_V_per_m2": -9.3, "asymmetry": 0.52, "Vzz_axis": "at 49° to its shortest bond (to N)", "isotope": "14N", "quadrupole_coupling_size_MHz": 4.59, "highest_NQR_line_MHz": 4.04}, "N4": {"Vzz_1e21_V_per_m2": -9.59, "asymmetry": 0.44, "Vzz_axis": "at 49° to its shortest bond (to N)", "isotope": "14N", "quadrupole_coupling_size_MHz": 4.74, "highest_NQR_line_MHz": 4.08}, "H1": {"Vzz_1e21_V_per_m2": 2.67, "asymmetry": 0.03, "isotope": "2H", "quadrupole_coupling_size_MHz": 0.185, "highest_NQR_line_MHz": 0.14}, "H2": {"Vzz_1e21_V_per_m2": 2.77, "asymmetry": 0.03, "isotope": "2H", "quadrupole_coupling_size_MHz": 0.192, "highest_NQR_line_MHz": 0.145}, "H3": {"Vzz_1e21_V_per_m2": 2.67, "asymmetry": 0.06, "isotope": "2H", "quadrupole_coupling_size_MHz": 0.185, "highest_NQR_line_MHz": 0.141}, "H4": {"Vzz_1e21_V_per_m2": 2.64, "asymmetry": 0.07, "isotope": "2H", "quadrupole_coupling_size_MHz": 0.182, "highest_NQR_line_MHz": 0.14}}}, "ground_state": {"method": "r²SCAN+rVV10", "program": "dft", "energy_above_hull_meV_per_atom": 202, "magnetic_order": "none"}, "notes_on_the_results": {"notes": ["By Löwdin's projections, N1's p orbital along the axis of Vzz holds 1.06 electrons, and the two across it 1.44 each on average; N3's p orbital along the axis of Vzz holds 1.48 electrons, and the two across it 1.06 each on average; N4's p orbital along the axis of Vzz holds 1.48 electrons, and the two across it 1.04 each on average. These counts move charge from anions to cations, so they compare only between sites with like neighbours, and to about 0.03 electron. In our tests such counts followed large changes of a gradient, but not always those of about 10%.", "Where the asymmetry is near 1, Vzz's sign and axis say little.", "The remaining notes are on the crystal's structure and ground state.", "Its volume ends 5% smaller than in the measured structure from which it began."]}, "run_times": {"this_property": ["r²SCAN+rVV10 single point with electric field gradients (60 atoms, 72 k-points): 27 s on 16 vCPUs (AMD EPYC).", "r²SCAN+rVV10 single point (60 atoms, 72 k-points): 48 s on 16 vCPUs (AMD EPYC).", "Together these used 20 vCPU-minutes."]}}